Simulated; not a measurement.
{"formula": "LaSc3(BO3)4", "space_group": "C2/c", "property": "relaxed structure and formation energy", "method": {"name": "r²SCAN", "program": "dft", "known_error": "On oxides and halides in our tests, it missed measured formation enthalpies by 0.07 eV per atom and volumes by 1% on average. Its competing phases and elements may have used any of our builds. Put on one zero, their energies agreed within 0.13 meV per atom in nine of ten, but about one magnetic run in fifty ended in another state."}, "notes": ["A learned potential took the relaxation's first steps, and DFT finished it. No distortion of lower symmetry was looked for, except any that an order of spins or orbitals brings, so the crystal may be unstable against one.", "The hull is built from a list of measured and predicted phases of these elements, in the same method. Most of those were relaxed by a learned potential and then loosely by DFT, which in a few left the potential's cell as it was.", "In our tests the cohesive energies of 22 transition metals missed by 0.4 eV per atom on average, and a compound carries its elements' errors in proportion.", "A label such as Sc1 counts that element's sites, in the structure's order.", "The gap in r²SCAN is typically 20 to 30% too narrow, by our tests."], "values": {"formation_energy_eV_per_atom": -3.296, "energy_above_hull_meV_per_atom": 0, "cohesive_energy_eV_per_atom": 7.04, "band_gap_eV": 4.99, "gap_is_direct": false, "least_direct_gap_eV": 5.02, "density_g_per_cm3": 3.8, "volume_Å3_per_atom": 11.12, "magnetic_order": "none", "dimensions_of_bonding": 3, "is_polar": false, "nearest_neighbours_Å": {"B–O": 1.37, "Sc–O": 2.04, "La–O": 2.46}, "neighbours": {"La": "6 O (2 at 2.46, 2 at 2.49 and 2 at 2.50 Å) [distorted LaO₆ trigonal prism; 4 more O at 3.14 to 3.15 Å]", "Sc1 and Sc2": "6 O at 2.04 to 2.14 Å [ScO₆ octahedron, angles 78 to 101°]", "B1 and B2": "3 O at 1.37 to 1.38 Å", "O1, O2 and O5": "1 B at 1.37 to 1.38 Å, 1 Sc at 2.04 to 2.08 Å (B–O–Sc 130 to 137°) and 1 La at 2.46 to 2.50 Å", "O3, O4 and O6": "1 B at 1.38 Å and 2 Sc at 2.11 to 2.14 Å"}, "shortest_distances_of_other_pairs_Å": {"Sc–Sc": 3.31, "La–Sc": 3.88}, "lowest_mixture_of_other_formulas": [{"formula": "ScBO3", "space_group": "R-3c", "share_of_atoms": 0.75, "formation_energy_eV_per_atom": -3.273, "structure_is_from": "the Materials Project"}, {"formula": "LaBO3", "space_group": "Pnma", "share_of_atoms": 0.25, "formation_energy_eV_per_atom": -3.343, "structure_is_from": "the Materials Project"}], "energy_above_that_mixture_meV_per_atom": -6}, "measured": ["Measured at an unlisted temperature: a = 7.727 Å, b = 9.840 Å, c = 12.046 Å and β = 105.42° (Zhurnal Neorganicheskoi Khimii 41, 1605, 1996; COD 1511756). The relaxed volume is 0.8% larger. In the measured cell, the relaxed fractional coordinates put every atom within 0.02 Å of its measured place.", "The calculation began from the structure of COD 1511755 (doi:10.1007/s100190050111).", "Measured: density 3.8 g/cm³ (monoclinic, single crystal, undoped).", "Measured: volume 11.04 Å³/atom (diffraction)."], "structure": {"cell": {"a": 7.732, "b": 9.886, "c": 12.071, "beta": 105.32}, "sites": [["La", "4e", 0, 0.0372, 0.25], ["Sc", "4e", 0, 0.575, 0.25], ["Sc", "8f", 0.0487, 0.2509, 0.5258], ["B", "8f", 0.2014, 0.3056, 0.2258], ["B", "8f", 0.246, 0.025, 0.0002], ["O", "8f", 0.0684, 0.24, 0.1468], ["O", "8f", 0.0994, 0.0922, 0.9334], ["O", "8f", 0.11, 0.4063, 0.9313], ["O", "8f", 0.1634, 0.2717, 0.7061], ["O", "8f", 0.2025, 0.4428, 0.2417], ["O", "8f", 0.245, 0.1145, 0.4935]], "relaxed_in": "r²SCAN", "before_relaxation": {"source": "a measured one from the Crystallography Open Database", "space_group": "Cc", "cell": {"a": 7.74, "b": 9.864, "c": 12.066, "beta": 105.48}, "sites": [["La", "4a", 0, 0.0355, 0], ["Sc", "4a", 0, 0.425, 0.4978], ["Sc", "4a", 0.0496, 0.2507, 0.2755], ["Sc", "4a", 0.4529, 0.249, 0.2244], ["B", "4a", 0.1955, 0.3013, 0.9736], ["B", "4a", 0.2535, 0.0288, 0.7498], ["B", "4a", 0.2595, 0.4784, 0.7488], ["B", "4a", 0.2945, 0.1899, 0.5233], ["O", "4a", 0.073, 0.2319, 0.895], ["O", "4a", 0.1071, 0.0956, 0.6851], ["O", "4a", 0.1158, 0.4008, 0.6817], ["O", "4a", 0.1758, 0.2773, 0.4543], ["O", "4a", 0.1957, 0.441, 0.985], ["O", "4a", 0.2545, 0.1185, 0.251], ["O", "4a", 0.263, 0.3878, 0.2631], ["O", "4a", 0.2929, 0.0543, 0.5033], ["O", "4a", 0.3496, 0.2361, 0.042], ["O", "4a", 0.3963, 0.0894, 0.8198], ["O", "4a", 0.4061, 0.4096, 0.8174], ["O", "4a", 0.4375, 0.2533, 0.6]]}}, "notes_on_the_results": {"notes": ["The crystal's relaxation began in space group Cc with 40 atoms in the primitive cell, and ended within 0.03 Å of the higher symmetry of space group C2/c.", "Through its 6 O, La shares corners with 6 Sc and 6 B. Through its 6 O, each Sc shares edges with 2 Sc, and corners with 2 La and 6 B. Through its 3 O, B1 shares corners with 2 La and 4 Sc. Through its 3 O, B2 shares corners with 1 La and 5 Sc.", "The formation energy is relative to double hcp La, hcp Sc (ferromagnetic in r²SCAN, unlike the real metal; the moments lower that metal by about 40 meV per Sc atom), α-rhombohedral B and O₂ molecules.", "Another structure of this formula, one from the Materials Project in space group R32, is level with the crystal, and has nearly the same volume.", "The relaxed crystal is itself among the listed phases, one from the Materials Project, and the Materials Project or the COD lists a sample in its space group.", "No moments survive from a start with parallel spins.", "The band gap is indirect, from Γ to a point near k = (0.1, 0.67, −0.24). The least direct gap lies at Γ. Here k is in the reciprocal axes of the conventional cell."]}, "run_times": {"relaxation_and_ground_state": ["The learned potential PET-MAD, first guess at the structure, which DFT may not use (40 atoms): 19 s on 4 vCPUs (AMD EPYC).", "r²SCAN single point (40 atoms, 24 k-points, spin-polarised): 13 s on 16 vCPUs (AMD EPYC).", "r²SCAN relaxation, 2 runs (40 atoms): 29 s (24 k-points, 8 steps) and 30 s (96 k-points, 2 steps) on 16 vCPUs (AMD EPYC).", "r²SCAN single point with band energies, 2 runs (40 atoms, 24 k-points): 21 s (bands at 20 k-points) and 48 s (bands at 79 k-points) on 16 vCPUs (AMD EPYC).", "Together these used 39 vCPU-minutes."]}}